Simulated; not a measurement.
{"formula": "Nb6ZnIn", "space_group": "Cmmm", "property": "electric field gradients and quadrupole couplings", "method": {"name": "r²SCAN", "program": "dft", "known_error": "In our tests on 74 crystals, 83 quadrupole couplings of various elements lay typically 10% from the measured ones, and within 25% four times in five, though small ones can be far off."}, "notes": ["The gradients are for atoms at rest. Vzz is the tensor's principal value of largest size. A coupling is the size of eQVzz/h, for the isotope's tabulated quadrupole moment Q (Stone, IAEA, INDC(NDS)-0833, 2021). A site's number counts its element's sites in the structure's order.", "Spin–orbit coupling is left out, which can move the gradients at and beside In. In our tests it moved some heavy elements' by next to nothing, and Bi's in Bi₂Se₃ by over half."], "caution": "Some of these results are doubtful; see the notes after them.", "values": {"sites": {"Nb1": {"Vzz_1e21_V_per_m2": 4.61, "asymmetry": 0.86, "isotope": "93Nb", "quadrupole_coupling_size_MHz": 35.7, "highest_NQR_line_MHz": 5.58}, "Nb2": {"Vzz_1e21_V_per_m2": 5.1, "asymmetry": 0.82, "isotope": "93Nb", "quadrupole_coupling_size_MHz": 39.4, "highest_NQR_line_MHz": 6.2}, "Nb3": {"Vzz_1e21_V_per_m2": -1.78, "asymmetry": 0.31, "isotope": "93Nb", "quadrupole_coupling_size_MHz": 13.8, "highest_NQR_line_MHz": 2.28}, "Zn": {"Vzz_1e21_V_per_m2": -1.17, "asymmetry": 0.69, "isotope": "67Zn", "quadrupole_coupling_size_MHz": 3.46, "highest_NQR_line_MHz": 0.964}, "In": {"Vzz_1e21_V_per_m2": -3.42, "asymmetry": 0.41, "Vzz_axis": "along b", "isotope": "115In", "quadrupole_coupling_size_MHz": 63.9, "highest_NQR_line_MHz": 10.5}}}, "structure": {"cell": {"a": 7.217, "b": 8.925, "c": 4.433}, "sites": [["Nb", "4e", 0.25, 0.25, 0], ["Nb", "4h", 0.2358, 0, 0.5], ["Nb", "4j", 0, 0.2519, 0.5], ["Zn", "2a", 0, 0, 0], ["In", "2b", 0.5, 0, 0]], "relaxed_in": "r²SCAN", "starting_structure": "a calculated one from the Alexandria database"}, "ground_state": {"method": "r²SCAN", "program": "dft", "energy_above_hull_meV_per_atom": 49, "magnetic_order": "none"}, "notes_on_the_results": {"notes": ["By Löwdin's projections, In's p orbital along the axis of Vzz holds 0.91 electrons, and the two across it 0.88 each on average. These counts move charge from anions to cations, so they compare only between sites with like neighbours, and to about 0.03 electron. In our tests an imbalance of under 0.2 electron followed the gradient poorly.", "At Nb1, Nb2, Nb3 and Zn, a coarser mesh of k-points may change the gradient by up to a quarter, or by 0.04 × 10²¹ V/m² where it is small.", "Where the asymmetry is near 1, Vzz's sign and axis say little."]}, "run_times": {"this_property": ["r²SCAN single point with electric field gradients, 2 runs (8 atoms): 13 s (1,296 k-points) and 19 s (2,744 k-points) on 16 vCPUs (AMD EPYC).", "r²SCAN single point (8 atoms, 588 k-points): 14 s on 4 vCPUs (AMD EPYC).", "Together these used 9.5 vCPU-minutes."]}}